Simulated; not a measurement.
{"formula": "Ba3Lu2O5S", "space_group": "P4/mmm", "property": "effective masses", "method": {"name": "r²SCAN without spin–orbit coupling or phonons, as the bare bands' conductivity masses, averaged over each edge's carriers at 300 K", "program": "The DFT code and BoltzTraP2 26.3.1", "known_error": "In our tests against HSE06 with spin–orbit coupling, r²SCAN's mean masses were 8% off for the electrons of 12 semiconductors and 13% off for the holes of nine, which were mostly too light."}, "notes": ["A carrier's mass is the harmonic mean over directions.", "The distance to the next band is the least at one k-point, among the states within 0.1 eV of the edge.", "r²SCAN puts lutetium's filled 4f level too high, so it may form the valence top here or mix into it, where a real crystal's doesn't.", "Values are capped at 50 mₑ. A heavier mass is only rough, and the interpolation's noise can make it far too light.", "The remaining notes are on the crystal's structure and ground state.", "The gap in r²SCAN is typically 20 to 30% too narrow, by our tests."], "structure": {"cell": {"a": 4.307, "c": 11.404}, "sites": [["Ba", "1a", 0, 0, 0], ["Ba", "2g", 0, 0, 0.3492], ["Lu", "2h", 0.5, 0.5, 0.1823], ["O", "1c", 0.5, 0.5, 0], ["O", "4i", 0, 0.5, 0.2059], ["S", "1d", 0.5, 0.5, 0.5]], "relaxed_in": "r²SCAN", "starting_structure": "a calculated one, made by putting other elements into a structure from the Materials Project or the Crystallography Open Database and relaxing it with the learned potential PET-OMat"}, "values": {"electron_mass_mₑ": 0.54, "electron_masses_by_direction_mₑ": {"in the ab plane": 0.73, "along c": 0.36}, "electron_density_of_states_mass_mₑ": 0.56, "effective_density_of_conduction_states_at_300_K_per_cm3": 1.1e+19, "conduction_bottom_at": "Γ", "distance_to_the_next_conduction_band_eV": 0.2, "hole_mass_mₑ": 1.6, "hole_masses_by_direction_mₑ": {"in the ab plane": 1.1, "along c": "over 50"}, "hole_density_of_states_mass_mₑ": 4.0, "effective_density_of_valence_states_at_300_K_per_cm3": 2e+20, "valence_top_at": "Γ", "distance_to_the_next_valence_band_eV": 0.0}, "ground_state": {"method": "r²SCAN", "program": "dft", "energy_above_hull_meV_per_atom": 19, "magnetic_order": "none"}, "notes_on_the_results": {"notes": ["Holes, whose edge lies at Γ: 1.09 mₑ in the ab plane and 88 along c, with a harmonic mean of 1.62. Their density-of-states mass, with all bands and valleys, is 3.98 mₑ. Two bands meet at the edge, to within 5 meV."]}, "run_times": {"this_property": ["r²SCAN single point with band energies, 2 runs (11 atoms, 50 k-points): 7 s (bands at 40 k-points) and 7 s (bands at 1 k-point) on 4 vCPUs.", "r²SCAN single point with band energies, 5 runs (11 atoms, 50 k-points): from 7 s to 25 s (both of those: bands at 320 k-points) on 16 vCPUs, summing to 68 s.", "BoltzTraP2, band interpolation and Boltzmann transport (11 atoms, 5 bands, 481 irreducible k-points): 12 s on 4 vCPUs (Intel Xeon).", "Together these used 20 vCPU-minutes."]}}